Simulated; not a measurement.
{"formula": "Cu2CdSiTeSe3", "space_group": "Cm", "property": "point defect", "of": {"defect": "Al on Si's site"}, "method": {"name": "HSE06 supercell at one k-point, with the atoms held where r²SCAN left them after a search in PBEsol, and corrected for its size", "program": "VASP 6.6.1, with our DFT code for the band gap and the permittivities, and pydefect 0.10.1 for the correction", "known_error": "Only two deep acceptors' levels were checked, which were 0.06 and 0.13 eV deeper than measured."}, "notes": ["Charges from +1 to −1 were calculated, in a supercell of 48 atoms whose images lie 10.7 Å apart. There, at one mean-value k-point, away from Γ, VASP relaxed eight defect structures with PBEsol, and then, with r²SCAN, the best at each charge that the defect held. A relaxation stops, often at its first step in the second functional, once it is predicted to gain under 4 meV more in the first or 8 meV in the second, and that gain is counted. One that runs out of steps may have up to 50 meV left. The size correction (after Kumagai and Oba) uses a static permittivity of 11.2 to 12.0 by axis.", "Only the nearest neighbours are listed, so longer bonds may be left out.", "The remaining notes are on the crystal's structure and ground state.", "r²SCAN puts Cu's and Ag's filled d levels too high, so such a compound's gap is typically 0.6 to 1.1 eV too narrow, and can close."], "caution": "Some of these results are doubtful; see the notes after them.", "values": {"host_band_gap_eV": 1.37, "stable_charges": [0, -1], "transition_levels": [{"charges": "0/-1", "above_valence_band_eV": null, "below_conduction_band_eV": null}]}, "structure": {"cell": {"a": 8.287, "b": 8.237, "c": 6.878, "beta": 126.03}, "sites": [["Cu", "4b", 0, 0.2373, 0], ["Cd", "2a", 0.4943, 0, 0.4776], ["Si", "2a", 0.9767, 0, 0.4798], ["Te", "2a", 0.3524, 0, 0.7599], ["Se", "2a", 0.8913, 0, 0.7448], ["Se", "4b", 0.3576, 0.2779, 0.2237]], "relaxed_in": "r²SCAN", "starting_structure": "a calculated one from the Open Quantum Materials Database"}, "ground_state": {"method": "r²SCAN", "program": "our DFT code", "energy_above_hull_meV_per_atom": 21, "magnetic_order": "none"}, "notes_on_the_results": {"notes": ["VASP then ran HSE06 on two of the defect's structures and on the perfect cell, with the atoms held. Those are the states that were stable in r²SCAN or might become so, and the hybrid hasn't tested any other charge. The valence-band top is the perfect cell's highest level, moved by r²SCAN's step from its k-point to the true top, and the gap of 1.4 eV is HSE06's by our DFT code. These values leave out spin–orbit coupling, which narrows the ground state's gap by 0.06 eV.", "A carrier is widely spread in the hybrid. In so small a cell its exchange with itself and the size correction then make its level too deep, so that isn't settled. In our tests such acceptors came out 0.15 to 0.35 eV deeper than measured.", "As the Fermi level rises through the gap, the defect's charge goes from 0 to −1. (0/−1) isn't settled, and came out 0.24 eV above the valence-band top and 1.13 eV below the conduction-band bottom. No positive state was found to be stable in the gap.", "Counting from the valence-band top, the study from r²SCAN's energies, in the same gap, has (0/−1) at 0.11 eV.", "At a charge of −1, it has 3 Se at 2.38 Å and 1 Te at 2.59 Å, where Si had 3 Se at 2.32 Å and 1 Te at 2.52 Å. At a charge of 0, with one unpaired electron, it has 3 Se at 2.39 Å and 1 Te at 2.59 Å, where Si had 3 Se at 2.32 Å and 1 Te at 2.52 Å.", "At a charge of 0 a carrier has a wide orbital, which in so small a cell gains up to 0.11 eV too much by exchange with itself, so it may be bound that much less."]}, "run_times": {"this_property": ["Our DFT code, r²SCAN single point (8 atoms, 60 k-points): 6 s on 4 vCPUs (AMD EPYC 9R45).", "Our DFT code, HSE06 single point with band energies (8 atoms, 75 k-points, bands at 3 k-points): 87 s on 16 vCPUs (Intel Xeon 6975P-C).", "Our DFT code, r²SCAN single point with band energies (8 atoms, 5×5×5 k-mesh, bands at 4 k-points): 13 s on 4 vCPUs (Intel Xeon 6975P-C).", "Our DFT code, r²SCAN DFPT Γ-point phonons, permittivity and Born charges with their ground state (8 atoms, 200 k-points, further k-points of its own for the field's response): 3.0 min on 16 vCPUs (AMD EPYC).", "pydefect, finite-size charge corrections, 8 runs: 2 to 4 s each on 4 vCPUs, summing to 19 s.", "Its runs, timed or not, include those on the perfect crystal, and the semilocal search for the defect's structures."]}}